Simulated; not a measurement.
{"formula": "NbIn", "space_group": "I4/mmm", "property": "electric field gradients and quadrupole couplings", "method": {"name": "r²SCAN", "program": "dft", "known_error": "In our tests on 74 crystals, 83 quadrupole couplings of various elements lay typically 10% from the measured ones, and within 25% four times in five, though small ones can be far off."}, "notes": ["The gradients are for atoms at rest. Vzz is the tensor's principal value of largest size. A coupling is the size of eQVzz/h, for the isotope's tabulated quadrupole moment Q (Stone, IAEA, INDC(NDS)-0833, 2021).", "Spin–orbit coupling is left out, which can move the gradients at and beside In. In our tests it moved some heavy elements' by next to nothing, and Bi's in Bi₂Se₃ by over half."], "caution": "Some of these results are doubtful; see the notes after them.", "structure": {"cell": {"a": 9.988, "c": 3.418}, "sites": [["Nb", "8i", 0.3428, 0, 0], ["In", "8h", 0.3414, 0.3414, 0]], "relaxed_in": "r²SCAN", "starting_structure": "a calculated one from the Alexandria database"}, "values": {"sites": {"Nb": {"Vzz_1e21_V_per_m2": 5.51, "asymmetry": 0.83, "isotope": "93Nb", "quadrupole_coupling_size_MHz": 42.6, "highest_NQR_line_MHz": 6.68}, "In": {"Vzz_1e21_V_per_m2": 14.8, "asymmetry": 0.76, "Vzz_axis": "at right angles to c", "isotope": "115In", "quadrupole_coupling_size_MHz": 277, "highest_NQR_line_MHz": 43.9}}}, "ground_state": {"method": "r²SCAN", "program": "dft", "energy_above_hull_meV_per_atom": 61, "magnetic_order": "none"}, "notes_on_the_results": {"notes": ["By Löwdin's projections, In's p orbital along the axis of Vzz holds 0.59 electrons, and the two across it 0.77 each on average. These counts move charge from anions to cations, so they compare only between sites with like neighbours, and to about 0.03 electron. In our tests an imbalance of under 0.2 electron followed the gradient poorly.", "At Nb, a coarser mesh of k-points may change the gradient by up to a quarter, or by 0.04 × 10²¹ V/m² where it is small.", "Where the asymmetry is near 1, Vzz's sign and axis say little."]}, "run_times": {"this_property": ["r²SCAN single point with electric field gradients (8 atoms, 2,592 k-points): 14 s on 16 vCPUs (AMD EPYC).", "r²SCAN single point with electric field gradients (8 atoms, 1,280 k-points): 28 s on 4 vCPUs (AMD EPYC).", "r²SCAN single point (8 atoms, 648 k-points): 21 s on 4 vCPUs (AMD EPYC).", "Together these used 7.0 vCPU-minutes."]}}